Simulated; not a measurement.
{"formula": "Ru2B3", "space_group": "P6_3/mmc", "property": "Seebeck coefficient against doping and temperature", "of": {"carriers": "electrons"}, "method": {"name": "Boltzmann equation at a constant relaxation time, on HSE06's bands with spin–orbit coupling, as our own script fitted them to its levels and r²SCAN's", "program": "The DFT code and BoltzTraP2 26.3.1", "known_error": "In our tests on five undoped semimetals at 300 K, it had the wrong sign in two, and missed the measured coefficients by 8 to 79 μV/K, while it gave another, Fe₂VAl, a false gap of about 1 eV. In later tests with the DFT code on ScAs and WSi₂, whose bands overlap by over 1 eV, it had the right signs, and missed their small coefficients by up to 7 μV/K. Our only test on a doped crystal whose bands overlap by over 0.1 eV in r²SCAN was Cu₃SbSe₄, which is really a semiconductor, and there it missed measured coefficients by up to 370 μV/K."}, "notes": ["Each mass is that of one parabolic band with as many electrons and the same conductivity or Seebeck coefficient. Those are of the electrons alone, and count the undoped crystal's own among them. The Seebeck mass is null where no such band was found.", "The values without an axis are for grains of all orientations side by side.", "While one sign of carrier conducts, the coefficient depends on how the relaxation time changes with energy, and not on its length. The second set of values has scattering in proportion to the density of states, which in doped crystals missed measurements by more, nearly always falling short, and sometimes had the wrong sign. Among undoped semimetals it had the measured sign in CoSi, NbP, NbAs, TaAs and ScAs, but on r²SCAN's bands not in Fe₂VAl.", "Doping only moves the Fermi level in the static crystal's bands, which is crude at 10²¹ per cm³. Phonon drag and polarons are left out, and whether the crystal can be so doped or so heated isn't calculated."], "caution": "Some of these results are doubtful; see the notes after them.", "structure": {"cell": {"a": 2.91, "c": 12.758}, "sites": [["Ru", "4f", "1/3", "2/3", 0.6399], ["B", "2c", "1/3", "2/3", 0.25], ["B", "4f", "1/3", "2/3", 0.0309]], "relaxed_in": "r²SCAN", "starting_structure": "a measured one from the Crystallography Open Database"}, "values": {"seebeck_coefficient_microvolt_per_K": null}, "ground_state": {"method": "r²SCAN", "program": "dft", "energy_above_hull_meV_per_atom": 0, "magnetic_order": "none"}, "notes_on_the_results": {"notes": ["The fit to HSE06's levels misses by more than our check allows. So the figures are only a guide, and aren't counted as this crystal's values.", "The bands are r²SCAN's, corrected by a fit to HSE06's own levels at 71 k-points. Near the edges the fit misses a point that is left out of it by about 44 meV, on average.", "The bands have an overlap of 3.26 eV, against an overlap of 2.61 eV in r²SCAN with spin–orbit coupling. A narrow gap or an overlap can change much with the method, and these results with it. HSE06 was made self-consistent on a thin k-mesh, which can widen a narrow gap by about 0.05 eV.", "Within 0.3 eV of their bottom, the conduction bands have minima at a point near k = (0.17, 0, 0.5) (one valley). Here k is in the reciprocal axes of the conventional cell. Near the valence band's top the fit misses one of HSE06's own levels by 74 meV. Valleys with a barrier of under 15 meV between them count as one.", "BoltzTraP2 interpolated the bands from 776 k-points that symmetry leaves distinct, and misses further points in and around the overlap by about 12 meV.", "If the real crystal has a gap, even HSE06 may leave it too narrow or closed, since the structure was relaxed without one, which can move the bonds that set it.", "The undoped crystal's own electrons and holes change the coefficient by 10 μV/K or more up to 10²¹ per cm³ at 300 K, up to 10²¹ at 600 K and up to 10²¹ at 900 K, and the second set's often at heavier doping and lower temperature too. Those values, of which some even have their sign reversed, hang on the overlap, and on giving electrons and holes the same relaxation time.", "The undoped values hang on the overlap, and the coefficient above all on the assumption that electrons and holes have the same relaxation time. At 600 and 900 K the two sets disagree even in its sign, so the bands alone don't settle it.", "No doping that was calculated gives the coefficient the carriers' own sign, so they have no power factor."]}, "run_times": {"this_property": ["r²SCAN+SOC single point with band energies, 10 runs (10 atoms, 784 k-points): from 9 s (bands at 14 k-points) to 19 s (bands at 124 k-points) on 16 vCPUs (AMD EPYC), summing to 2.3 min.", "Gaussian-process model of a hybrid's correction to the bands, 5 runs: 2 s each on 4 vCPUs (Intel Xeon), summing to 10 s.", "HSE06+SOC single point with band energies, 4 runs (10 atoms, 72 k-points, light settings): from 3.6 min (bands at 13 k-points) to 5.1 min (bands at 18 k-points) on 16 vCPUs (AMD EPYC), summing to 17 min.", "BoltzTraP2, band interpolation and Boltzmann transport (10 atoms, 16 bands, 776 irreducible k-points): 60 s on 4 vCPUs (Intel Xeon).", "BoltzTraP2, band interpolation and search for valleys (10 atoms, 16 bands, 776 irreducible k-points): 40 s on 4 vCPUs (Intel Xeon).", "Together these used 5.2 vCPU-hours."]}}